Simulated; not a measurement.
{"formula": "ScSbO4", "space_group": "C2/c", "property": "band gap", "method": {"name": "HSE06, without phonons or spin–orbit coupling, but for the values that name the coupling", "program": "dft", "known_error": "In our tests on crystals other than halides to which it gave 4 to 6 eV, HSE06 missed 14 measured band gaps by 0.4 eV on average, nearly always too narrow, and 28 edges of absorption by as much, either way."}, "notes": ["The change that spin–orbit coupling makes to the gap is from HSE06 made self-consistent with it.", "Coordinates of k are in the reciprocal axes of the conventional cell."], "values": {"band_gap_eV": 4.35, "gap_type": "indirect", "valence_top_at": "zone-boundary point k = (0, 1, 0)", "conduction_bottom_at": "Γ", "least_direct_gap_eV": 4.43, "least_direct_gap_at": "Γ", "band_gap_with_spin_orbit_eV": 4.35, "least_direct_gap_with_spin_orbit_eV": 4.43}, "structure": {"cell": {"a": 6.744, "b": 10.662, "c": 4.924, "beta": 130.5}, "sites": [["Sc", "4e", 0, 0.1475, 0.25], ["Sb", "4e", 0, 0.5942, 0.25], ["O", "8f", 0.1733, 0.2884, 0.6696], ["O", "8f", 0.2387, 0.4642, 0.2571]], "relaxed_in": "r²SCAN", "starting_structure": "a calculated one from the Alexandria database"}, "ground_state": {"method": "r²SCAN", "program": "dft", "energy_above_hull_meV_per_atom": 69, "band_gap_eV": 3.28, "band_gap_with_spin_orbit_eV": 3.28, "magnetic_order": "none"}, "notes_on_the_results": {"notes": ["The remaining notes are on the crystal's structure and ground state.", "The crystal lies 69 meV per atom above another structure of this formula, one from OQMD in space group P2_1/c."]}, "run_times": {"this_property": ["HSE06 single point with band energies, 2 runs (12 atoms): 13 s (45 k-points, bands at 6 k-points) and 14 s (36 k-points, bands at 1 k-point) on 16 vCPUs (Intel Xeon).", "HSE06+SOC single point with band energies (12 atoms, 36 k-points, bands at 1 k-point): 80 s on 16 vCPUs (Intel Xeon).", "Together these used 29 vCPU-minutes."]}}